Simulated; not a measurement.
{"formula": "Sr4LaO(BO3)3", "space_group": "Cm", "property": "Pockels effect", "method": {"name": "r²SCAN perturbation theory for χ⁽²⁾, the Raman tensors, the Born charges and the vibrations at Γ, in a clamped cell at 0 K and at low optical frequency", "program": "The DFT code, with our own scripts for combining those by Veithen, Gonze and Ghosez's formula", "known_error": "In our tests on ten bulk crystals with gaps over 1.5 eV in r²SCAN, a main entry was typically 16% from the measured one and 0.6 to 1.3 times it, but three or four times off against films of AlN and GaN, and other entries were rougher."}, "notes": ["r is in Voigt's notation, with x along a, y along b and z normal to both. Symmetry gives the entries that aren't listed, and all change sign in the inverted crystal.", "Each largest value is over all polarisations of the light and directions of the field. The field's sense, which isn't given, is the one that makes r positive, and its parts' signs follow that.", "A field E changes the refractive index n by −n³rE/2.", "The electrons' and the ions' parts are given for the six largest entries only.", "The remaining notes are on the crystal's structure and ground state.", "The gap in r²SCAN is typically 20 to 30% too narrow, by our tests."], "values": {"largest_r_pm_per_V": 2.29, "largest_n3r_pm_per_V": 12.0, "largest_n3r_over_the_permittivity_along_the_field_pm_per_V": 1.13, "of_the_largest_r": {"light_polarised": "at θ = 31° from z and φ = 0° from x", "field": "at θ = 22° from z and φ = 0° from x", "electrons_part_pm_per_V": 0.76, "ions_part_pm_per_V": 1.53, "clamped_permittivity_along_the_field": 10.6, "vibrations_that_give_most": [{"frequency_cm-1": 307, "part_pm_per_V": 1.1, "kinetic_energy": "96% on O"}, {"frequency_cm-1": 192, "part_pm_per_V": -0.52, "kinetic_energy": "53% on O and 35% on Sr"}, {"frequency_cm-1": 275, "part_pm_per_V": 0.3, "kinetic_energy": "78% on O, 12% on Sr and 10% on B"}]}, "r_pm_per_V": {"r33": 1.32, "r53": 1.26, "r62": -1.25, "r42": -1.06, "r21": -1.04, "r31": 0.85, "r23": -0.65, "r11": 0.31, "r51": 0.16, "r13": 0.15}, "electrons_parts_pm_per_V": {"r33": 0.32, "r53": 0.4, "r62": -0.74, "r42": -0.49, "r21": -0.75, "r31": 0.41}, "ions_parts_pm_per_V": {"r33": 1.0, "r53": 0.86, "r62": -0.5, "r42": -0.57, "r21": -0.29, "r31": 0.45}, "refractive_indices_for_light_polarised": {"at θ = 29° from z and φ = 180° from x": 1.714, "along b": 1.736, "at θ = 61° from z and φ = 0° from x": 1.743}}, "structure": {"cell": {"a": 8.447, "b": 16.645, "c": 3.819, "beta": 101.97}, "sites": [["Sr", "4b", 0, 0.1126, 0], ["Sr", "4b", 0.117, 0.3171, 0.3282], ["La", "2a", 0.3605, 0, 0.6739], ["B", "2a", 0.7344, 0, 0.3733], ["B", "4b", 0.3092, 0.1928, 0.7549], ["O", "2a", 0.1956, 0, 0.0952], ["O", "2a", 0.5665, 0, 0.2866], ["O", "4b", 0.1587, 0.1699, 0.5666], ["O", "4b", 0.3182, 0.4281, 0.417], ["O", "4b", 0.3275, 0.264, 0.9432], ["O", "4b", 0.4427, 0.1442, 0.7507]], "relaxed_in": "r²SCAN", "starting_structure": "a calculated one from the Open Quantum Materials Database"}, "ground_state": {"method": "r²SCAN", "program": "dft", "energy_above_hull_meV_per_atom": 9, "magnetic_order": "none"}, "notes_on_the_results": {"notes": ["The electrons' response keeps r²SCAN's own gap, which is about 4.6 eV on its k-mesh, though a mesh can miss the band edges. The cell is clamped, as above its acoustic resonances, so the part that a piezoelectric strain adds is left out.", "The product n³r is largest for about the same light and field as r.", "The ratio of n³r to the clamped permittivity along the field is largest for about the same light and field as r."]}, "run_times": {"this_property": ["r²SCAN DFPT Raman tensors and χ⁽²⁾ with their ground state (18 atoms, 16 k-points, 54-point k-mesh for the density and further k-points of its own for the field's response): 41 s on 16 vCPUs (AMD EPYC).", "r²SCAN DFPT Γ-point phonons, permittivity and Born charges with their ground state (18 atoms, 45 k-points, further k-points of its own for the field's response): 31 s on 16 vCPUs (AMD EPYC).", "Together these used 19 vCPU-minutes."]}}